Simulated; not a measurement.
{"formula": "Mn3Nb(PO4)6", "space_group": "R3", "property": "magnetic ground state among collinear orders", "method": {"name": "r²SCAN", "program": "dft", "known_error": "On oxides and halides that come out as metals without a U in our tests, it told rightly whether a magnet has a net moment or is an antiferromagnet in 25 of 44, and gave moments to 32 of 38 that have no magnetic order. Its competing phases and elements may have used any of our builds. Put on one zero, their energies agreed within 0.13 meV per atom in nine of ten, but about one magnetic run in fifty ended in another state."}, "notes": ["The moments are spins alone, and a site's is that within a sphere whose radius is about 0.4 of its atom's shortest bond.", "A label such as Mn1 counts that element's sites, in the structure's order.", "The polarisation is averaged over about 0.1 eV.", "In our tests r²SCAN made most magnetic metals' net moments too large, a few by over half. A weak moment can be several times too large, and even a large one may not be real.", "Without a U, r²SCAN can turn an insulating oxide or halide with moments into a metal."], "caution": "Some of these results are doubtful; see the notes after them.", "values": {"magnetic_order": "ferrimagnetic", "kind_of_order_is_decided_in_this_method": false, "net_moment_μB_per_formula_unit": 2.0, "magnetisation_T": 0.055, "site_moments_μB": {"Mn1": 2.43, "Mn2": -2.41, "Mn3": 2.5, "O2": -0.05, "O3": -0.07, "O4": -0.03, "O7": -0.05}, "spin_polarisation_at_fermi_level_percent": 90, "whole_band_gap_of_the_insulating_spin_eV": 2.64, "list_of_orders": [{"order": "the ground state's order (spins opposed in all of the Mn1–Mn2 pairs at 4.59 Å, all of the Mn2–Mn3 pairs at 4.80 Å and all of the Mn1–Mn2 pairs at 5.42 Å)", "energy_meV_per_magnetic_atom": -12.0}, {"order": "spins opposed in none of the Mn1–Mn2 pairs at 4.59 Å, all of the Mn2–Mn3 pairs at 4.80 Å and none of the Mn1–Mn2 pairs at 5.42 Å", "energy_meV_per_magnetic_atom": -11.1}, {"order": "spins opposed in all of the Mn1–Mn2 pairs at 4.59 Å, all of the Mn2–Mn3 pairs at 4.80 Å and none of the Mn1–Mn2 pairs at 5.42 Å", "energy_meV_per_magnetic_atom": -8.9}, {"order": "parallel spins", "energy_meV_per_magnetic_atom": 0}]}, "structure": {"cell": {"a": 8.212, "c": 21.671}, "sites": [["Mn", "3a", 0, 0, 0], ["Mn", "3a", 0, 0, 0.2117], ["Mn", "3a", 0, 0, 0.5064], ["Nb", "3a", 0, 0, 0.7205], ["P", "9b", 0.0049, 0.2905, 0.606], ["P", "9b", 0.0137, 0.7291, 0.1104], ["O", "9b", 0.0188, 0.8221, 0.049], ["O", "9b", 0.0214, 0.1881, 0.9462], ["O", "9b", 0.076, 0.2167, 0.2606], ["O", "9b", 0.0816, 0.2163, 0.555], ["O", "9b", 0.1439, 0.4718, 0.3335], ["O", "9b", 0.1493, 0.688, 0.4375], ["O", "9b", 0.1939, 0.7369, 0.8293], ["O", "9b", 0.2104, 0.7621, 0.1233]], "relaxed_in": "r²SCAN", "starting_structure": "a calculated one from the Alexandria database"}, "ground_state": {"method": "r²SCAN", "program": "dft", "energy_above_hull_meV_per_atom": 43}, "notes_on_the_results": {"notes": ["By their coarse meshes of k-points, the list's energies can be several meV off.", "The magnetic order is undecided, since the lowest states are too close to rank with confidence. One of them has a net moment of 4.0 μB per formula unit, and the values are for another. Spins are opposed in all of the Mn1–Mn2 pairs at 4.59 Å and in all of the Mn2–Mn3 pairs at 4.81 Å.", "This is the lowest state found from 26 collinear starts. The list's distances and energies, per Mn, are from rougher runs with fewer k-points, on the structure relaxed from parallel spins. With the two compared states relaxed and with the full k-points, this state lies 15.1 meV per Mn below parallel spins. The list leaves out further states, from −8.9 up.", "The ground state's Fermi level lies less than 0.1 eV below a gap of about 2.0 eV, with 1 hole between them for every 34 atoms. A functional without exact exchange, or a high symmetry, can spread out a carrier that the real crystal traps. It is a half-metal, with its gap in the minority spin. The polarisation's average reaches an edge of that gap, so the polarisation isn't a half-metal's 100% in the other spin, and the crystal may only be near one."]}}